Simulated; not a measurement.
{"formula": "Yb2Ni17", "space_group": "P6_3/mmc", "property": "a calculation that gave no result", "of": {"calculation": "relaxation and ground state"}, "method": {"name": "r²SCAN", "program": "dft"}, "structure": {"cell": {"a": 8.218, "c": 7.965}, "sites": [["Yb", "2b", 0, 0, 0.25], ["Yb", "2c", "1/3", "2/3", 0.25], ["Ni", "4f", "1/3", "2/3", 0.6017], ["Ni", "6g", 0.5, 0, 0], ["Ni", "12j", 0.3686, 0.0419, 0.25], ["Ni", "12k", 0.1658, 0.3316, 0.0204]], "relaxed_in": null, "starting_structure": "a calculated one from the Materials Project"}, "notes_on_the_results": {"notes": ["It was stopped before it finished."]}, "run_times": {"relaxation_and_ground_state": ["The learned potential PET-OMat, first guess at the structure, which DFT may not use (38 atoms): 12 s on 4 vCPUs (AMD EPYC).", "r²SCAN single point, with its SCF unconverged (38 atoms, 3×3×3 k-mesh, spin-polarised): 22 min on 4 vCPUs (Intel Xeon).", "r²SCAN single point, with its SCF unconverged, 54 runs (spin-polarised): from 3.0 min (38 atoms, 5×5×5 k-mesh, light settings) to 2.7 h (76 atoms, 90 k-points, light settings) on 16 vCPUs, summing to 22 h.", "r²SCAN single point (38 atoms, 3×3×3 k-mesh, spin-polarised): 24 min on 16 vCPUs (Intel Xeon).", "r²SCAN single point, 32 runs (spin-polarised): from 9.4 min (38 atoms, 5×5×5 k-mesh, light settings) to 4.9 h (76 atoms, 90 k-points, light settings) on 32 vCPUs (Intel Xeon), summing to 16 h.", "r²SCAN relaxation, with its SCF unconverged, 2 runs (38 atoms, spin-polarised): 4.7 min (5×5×5 k-mesh) and 7.0 min (252 k-points) on 16 vCPUs (AMD EPYC).", "r²SCAN relaxation, 2 runs (38 atoms, spin-polarised): 62 min (252 k-points, 4 steps) and 83 min (5×5×5 k-mesh, 6 steps) on 32 vCPUs (Intel Xeon).", "r²SCAN single point, 28 runs (38 atoms, 5×5×5 k-mesh, light settings): from 8 s to 17 min (spin-polarised) on 16 vCPUs, summing to 3.2 h.", "Together these used 1007 vCPU-hours."]}}